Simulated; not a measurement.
{"formula": "AgMg(SO4)2", "space_group": "P-1", "property": "band gap and magnetic moments under pressure", "method": {"name": "r²SCAN, from cells of slightly less and more volume with the shape and atoms relaxed, at 0 K", "program": "dft", "known_error": "In our tests of r²SCAN on nine mostly stiff crystals without moments, the gap's dE/d ln V was on average 1.0 eV from the measured one and its dE/dP 7 meV per GPa, though a soft crystal's error per GPa can be many times that, and those tests say nothing of a magnet's slopes."}, "notes": ["The remaining notes are on the crystal's structure and ground state.", "r²SCAN can choose the wrong magnetic order, or give one to a crystal that really has none."], "caution": "Some of these results are doubtful; see the notes after them.", "structure": {"cell": {"a": 4.809, "b": 4.98, "c": 7.31, "alpha": 77.04, "beta": 72.36, "gamma": 61.81}, "sites": [["Ag", "1a", 0, 0, 0], ["Mg", "1h", 0.5, 0.5, 0.5], ["S", "2i", 0.2398, 0.2115, 0.2541], ["O", "2i", 0.0587, 0.5428, 0.6529], ["O", "2i", 0.2304, 0.2321, 0.0492], ["O", "2i", 0.2803, 0.9076, 0.3477], ["O", "2i", 0.4781, 0.7338, 0.7488]], "relaxed_in": "r²SCAN", "starting_structure": "a calculated one from the Alexandria database"}, "values": {"gap_slope_with_pressure_meV_per_GPa": -6.2, "gap_slope_with_log_volume_eV": 0.18, "least_direct_gap_slope_with_log_volume_eV": 0.37, "log_moment_slope_with_log_volume": -0.12, "hydrostatic_bulk_modulus_GPa": 29.0}, "ground_state": {"method": "r²SCAN", "program": "dft", "energy_above_hull_meV_per_atom": 65, "band_gap_eV": 0.33, "magnetic_order": "antiferromagnetic"}, "notes_on_the_results": {"notes": ["With 1% less and more volume (steps of 0.01 in ln V), and the shape and atoms relaxed, in the same magnetic order, the pressure changes by +0.30 and −0.28 GPa, which is a bulk modulus of 29.0 GPa. Each 1% of volume changes a by 0.19%, b by 0.57% and c by 0.30%, and the angles too.", "The r²SCAN gap changes by −1 meV when squeezed and by +2 meV when stretched, so dE/d ln V is 0.18 eV and dE/dP is −6.2 meV per GPa.", "The least direct gap changes by −3 meV when squeezed and by +4 meV when stretched, so its dE/d ln V is 0.37 eV and its dE/dP is −12.7 meV per GPa.", "The integral of the spin density's size, which is 0.08 μB per atom, changes by +0.12% when squeezed and by −0.12% when stretched, so d ln m/d ln V is −0.12.", "A slope of under 1 eV in the volume is within the method's error, so even its sign is unsure.", "The remaining notes are on the crystal's structure and ground state.", "The crystal's relaxation began in space group R-3 with 12 atoms in the primitive cell, and didn't keep that symmetry.", "The crystal lies 65 meV per atom above another structure of this formula, one built by analogy with a form of CuMgS₂O₈, in space group P2_1/c.", "Without a U, the gap in r²SCAN of a compound with moments on an open d shell can be several times too narrow."]}, "run_times": {"this_property": ["r²SCAN relaxation in a fixed cell, 11 runs (24 atoms, 140 k-points, spin-polarised): from 36 s (2 steps) to 99 s (6 steps) on 16 vCPUs (Intel Xeon), summing to 12 min.", "r²SCAN single point with band energies, 3 runs (24 atoms, 140 k-points, spin-polarised): from 37 s (bands at 83 k-points) to 74 s (bands at 74 k-points) on 16 vCPUs (Intel Xeon), summing to 2.7 min.", "Together these used 4.0 vCPU-hours."]}}